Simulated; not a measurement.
{"material": "amorphous SiO₂/largely crystalline HfO₂ with an oxide layer of Ba, at 10.9×10¹⁴ cations/cm²", "family": "thinner and thicker dipole layers between amorphous silica and largely crystalline hafnia", "design": {"dopant": "Ba", "codopant": null, "share": 50, "cations": 12}, "added_cations_1e14_per_cm2": {"Ba": 10.88}, "method": "Learned potentials made this structure. NEP89 quenched the two films, and PET-MAD relaxed them, and then, with every mass set to 25 u, melted the middle of the stack at 5000 K, held it at 3200 K for 4.5 ps, cooled it to 1400 K in 9 ps and then to 100 K, and relaxed it. r²SCAN at 500 eV (PAW, Γ point, dipole correction) then relaxed it for up to 12 steps, towards 0.12 eV/Å. Atoms tagged 0 stayed where the potentials put them, and those tagged 2 moved as one body. The undoped stacks' and crystalline oxides' values were calculated beforehand in the DFT code, with the same PAW files. A threshold shift is the vacuum step of a blank, which is the same stack with a layer of HfO₂, less this stack's. The blank's layer has as many cations as this one. What HSE06 adds to the blank is taken from a blank with eight. No cell was tested for whether bonds still join the silica to the hafnia.", "check_against_measurements": "At this dose the method failed its check. With La, Al and Y, mean shifts from the blank were 0.37 V off, where predicting no shift gives 0.29, though the three came out in the measured order. From the stack with no layer, which wasn't the check's zero, they were 0.20 V off. The measured values were interpolated or scaled from other doses, and the other elements and quantities are unchecked at this one. No measured shift was compared for Ba.", "limits": "There is no silicon channel, gate metal or fixed charge, and the layer was put at the interface by hand. The potentials have no explicit long-range electrostatics. PET-MAD's energies favour large dipoles more than r²SCAN's do, so it probably exaggerates differences between layers. The slab's free faces can set its gap. The melt's height is fixed by an assumed volume for each oxide, which the added thickness mostly repeats.", "note": "This is one small glass. Its step scatters from glass to glass by 0.6 to 1.2 V, depending on the layer, so only the mean of many is a prediction. A state's shares are as the DFT code divides it among the atoms, and another division would give other shares.", "zero_of_the_shifts": "The blank only adds HfO₂ to HfO₂, which should shift nothing, yet its vacuum step lies 0.41 ± 0.05 V from that of the stack with no layer, for an unknown cause. So the zero of these shifts is unsure by about that much, and those from the blank were mostly more negative than the measured ones.", "threshold_shift_of_all_cells_V": {"mean": -1.905, "standard_error": 0.092, "cells": 128, "mean_from_the_stack_with_no_layer": -1.495}, "r2SCAN": {"vacuum_step_hafnia_less_silica_eV": -0.537, "slab_gap_eV": 3.492, "highest_filled_state_shares": {"O": 0.92, "Si": 0.0, "Hf": 0.01, "Ba": 0.07}, "lowest_empty_state_shares": {"O": 0.39, "Si": 0.0, "Hf": 0.61, "Ba": 0.0}, "threshold_shift_V": -0.988, "largest_force_left_eV_per_angstrom": 0.336, "dopants": {"Ba": {"effective_coordination_number": 5.44, "oxygen_bond_angstrom": 2.696, "share_of_its_oxygens_on_Si": 0.5, "share_of_its_oxygens_on_Hf": 0.47}}, "Si_O_Si_bridges": 42, "oxygens_on_one_Si": 12, "O_O_bonds": 0}, "structure_from_the_learned_potentials": {"cell_angstrom": [10.5, 10.5, 31.0], "elements": "O O Si Si O O O O O Si O O O Si Si Si O O Si O Si O O Si O Si O Si O O O O O O O Si Si O Si O Si Si Si O O O Si Si O Si O O O O Si O O Si O O O O O O Si O O O O O Si O Hf O O O O Hf Hf Hf O O O O O Hf O Hf O Hf O O O O Hf Hf O O Hf O O O Hf Hf Hf O O O O Hf O O Hf O O Hf Hf O O O O O O O O Hf O Hf O O O O Hf O O O Hf Hf O Hf O O Hf O O O O Ba O Ba Ba Ba O O Ba Ba Ba O Ba O Ba Ba O O O Ba Ba O", "tags": "010111000101001111101011001110110110000000100001010000011011101101010011221212221111212121112222121211121222112221121122122111121112122122211212111111111111111111111111", "positions_angstrom": [[4.548, 9.423, 6.123], [9.887, 3.45, 9.202], [1.286, 8.733, 8.732], [0.341, 2.211, 9.643], [8.988, 1.823, 15.838], [4.104, 1.778, 10.782], [8.358, 1.677, 8.294], [8.595, 7.397, 7.587], [8.01, 4.345, 7.399], [4.61, 6.68, 10.096], [7.079, 8.586, 5.634], [10.07, 1.167, 10.59], [4.397, 6.359, 8.51], [4.321, 5.8, 7.014], [5.643, 1.367, 11.15], [2.618, 4.814, 14.347], [8.762, 8.434, 9.903], [4.662, 8.298, 13.09], [9.746, 5.59, 11.323], [0.946, 1.65, 8.276], [9.368, 7.229, 8.985], [2.76, 8.645, 8.045], [6.332, 1.233, 9.705], [8.108, 3.069, 16.473], [8.089, 6.135, 5.407], [7.242, 4.876, 6.054], [7.199, 8.354, 12.091], [3.249, 2.602, 9.697], [5.574, 10.398, 11.876], [6.336, 0.711, 5.152], [5.067, 8.241, 10.399], [3.046, 6.618, 10.75], [6.229, 2.314, 7.191], [2.177, 3.282, 14.691], [6.504, 2.864, 16.139], [0.662, 1.818, 6.665], [0.393, 9.435, 6.058], [3.767, 2.085, 8.125], [6.037, 2.273, 5.593], [2.039, 2.406, 6.089], [8.977, 3.139, 7.862], [6.831, 1.205, 8.191], [0.34, 10.417, 11.305], [0.237, 0.528, 5.759], [6.647, 10.227, 7.57], [4.456, 2.57, 5.452], [3.451, 2.866, 6.708], [8.709, 8.388, 11.519], [1.895, 8.942, 5.616], [2.495, 5.13, 11.141], [9.952, 2.892, 6.58], [6.951, 3.549, 5.082], [3.434, 4.455, 6.99], [9.718, 8.455, 5.464], [8.378, 7.651, 5.999], [3.26, 4.214, 9.994], [1.755, 2.416, 10.375], [3.227, 8.516, 6.471], [9.571, 9.656, 12.038], [0.856, 5.195, 11.197], [1.351, 0.292, 12.454], [3.613, 6.975, 6.143], [8.713, 4.408, 15.721], [5.579, 5.71, 10.871], [6.135, 9.835, 6.073], [9.102, 5.876, 9.841], [0.512, 7.299, 8.909], [9.638, 7.122, 12.046], [0.296, 9.447, 7.671], [5.799, 5.492, 6.448], [5.579, 8.744, 11.872], [1.165, 9.492, 10.184], [1.532, 0.112, 24.389], [5.367, 8.866, 23.909], [9.442, 6.95, 21.703], [0.164, 0.116, 25.861], [1.443, 7.111, 22.233], [9.369, 1.862, 25.489], [1.531, 7.112, 24.387], [9.369, 8.86, 25.491], [4.238, 3.86, 21.582], [2.631, 10.479, 18.351], [3.712, 1.466, 20.761], [8.863, 9.516, 21.102], [5.412, 7.115, 25.868], [2.551, 7.26, 20.322], [8.224, 0.112, 25.917], [5.657, 5.349, 21.73], [2.644, 1.862, 24.105], [0.06, 5.318, 21.657], [6.442, 1.967, 20.081], [8.99, 1.658, 20.502], [0.164, 7.115, 25.862], [8.224, 3.613, 25.916], [4.116, 8.861, 25.492], [6.78, 7.112, 24.394], [6.678, 5.013, 20.041], [0.117, 5.368, 23.904], [7.35, 8.95, 16.818], [7.892, 1.862, 24.105], [3.471, 9.139, 21.057], [9.252, 7.94, 17.269], [8.166, 3.572, 20.095], [1.532, 3.612, 24.388], [5.327, 8.69, 21.685], [8.223, 7.111, 25.918], [5.412, 0.114, 25.866], [7.893, 5.363, 24.104], [3.953, 5.334, 15.091], [5.368, 2.033, 21.782], [7.894, 8.862, 24.105], [5.412, 3.614, 25.868], [4.116, 5.362, 25.494], [1.724, 5.305, 20.355], [1.367, 3.53, 22.24], [4.117, 1.861, 25.494], [7.585, 0.165, 20.158], [6.561, 7.132, 22.283], [0.117, 8.866, 23.905], [5.366, 5.367, 23.91], [4.382, 6.769, 21.025], [0.164, 3.614, 25.86], [2.971, 3.613, 25.916], [6.204, 9.116, 20.015], [3.23, 3.637, 18.584], [10.493, 1.997, 21.799], [7.906, 10.314, 18.264], [6.781, 0.111, 24.394], [6.266, 0.148, 22.164], [6.67, 3.566, 22.285], [9.327, 3.702, 21.911], [2.972, 0.112, 25.916], [2.254, 0.065, 20.228], [0.117, 1.867, 23.903], [2.645, 8.862, 24.101], [1.207, 1.931, 20.15], [9.368, 5.362, 25.49], [6.78, 3.613, 24.394], [5.365, 1.868, 23.91], [2.668, 3.4, 20.424], [1.053, 8.785, 20.12], [2.971, 7.112, 25.915], [10.457, 8.671, 21.836], [2.644, 5.362, 24.103], [8.963, 4.632, 12.306], [1.339, 5.823, 14.561], [2.076, 9.605, 15.122], [5.281, 4.991, 17.404], [8.222, 3.259, 18.108], [0.201, 10.132, 16.967], [6.092, 4.801, 12.999], [2.073, 8.078, 13.037], [5.703, 10.083, 16.246], [1.01, 0.131, 22.171], [3.181, 0.981, 13.909], [8.139, 7.196, 19.486], [10.23, 3.073, 13.886], [6.232, 2.331, 12.261], [4.922, 1.315, 17.949], [9.629, 4.982, 19.772], [0.996, 5.094, 17.781], [3.814, 8.255, 16.408], [8.197, 9.135, 15.075], [2.993, 4.778, 12.658], [6.336, 7.283, 17.088], [9.278, 6.796, 14.994], [7.066, 0.688, 14.318], [2.699, 6.97, 18.403]]}, "structure_after_r2SCAN": {"cell_angstrom": [10.5, 10.5, 31.0], "elements": "O O Si Si O O O O O Si O O O Si Si Si O O Si O Si O O Si O Si O Si O O O O O O O Si Si O Si O Si Si Si O O O Si Si O Si O O O O Si O O Si O O O O O O Si O O O O O Si O Hf O O O O Hf Hf Hf O O O O O Hf O Hf O Hf O O O O Hf Hf O O Hf O O O Hf Hf Hf O O O O Hf O O Hf O O Hf Hf O O O O O O O O Hf O Hf O O O O Hf O O O Hf Hf O Hf O O Hf O O O O Ba O Ba Ba Ba O O Ba Ba Ba O Ba O Ba Ba O O O Ba Ba O", "tags": "010111000101001111101011001110110110000000100001010000011011101101010011221212221111212121112222121211121222112221121122122111121112122122211212111111111111111111111111", "positions_angstrom": [[4.548, 9.423, 6.123], [9.896, 3.419, 9.208], [1.286, 8.733, 8.732], [0.376, 2.207, 9.65], [9.963, 1.227, 15.208], [4.152, 1.77, 10.787], [8.358, 1.677, 8.294], [8.595, 7.397, 7.587], [8.01, 4.345, 7.399], [4.804, 6.612, 10.06], [7.079, 8.586, 5.634], [10.174, 1.157, 10.655], [4.397, 6.359, 8.51], [4.321, 5.8, 7.014], [5.68, 1.305, 11.149], [3.255, 4.53, 14.128], [8.792, 8.359, 9.947], [4.758, 8.171, 12.989], [9.931, 5.489, 11.213], [0.946, 1.65, 8.276], [9.373, 7.194, 8.983], [2.76, 8.645, 8.045], [6.344, 1.207, 9.695], [9.252, 2.382, 16.153], [8.089, 6.135, 5.407], [7.242, 4.876, 6.054], [7.32, 8.383, 12.107], [3.31, 2.578, 9.683], [5.582, 10.319, 11.821], [6.336, 0.711, 5.152], [5.283, 8.161, 10.328], [3.296, 6.538, 10.817], [6.229, 2.314, 7.191], [2.792, 3.049, 14.651], [7.637, 2.382, 15.853], [0.662, 1.818, 6.665], [0.393, 9.435, 6.058], [3.767, 2.085, 8.125], [6.037, 2.273, 5.593], [2.039, 2.406, 6.089], [8.977, 3.139, 7.862], [6.831, 1.205, 8.191], [0.497, 10.391, 11.316], [0.237, 0.528, 5.759], [6.647, 10.227, 7.57], [4.456, 2.57, 5.452], [3.451, 2.866, 6.708], [8.84, 8.293, 11.568], [1.895, 8.942, 5.616], [2.688, 5.051, 11.038], [9.952, 2.892, 6.58], [6.951, 3.549, 5.082], [3.434, 4.455, 6.99], [9.718, 8.455, 5.464], [8.378, 7.651, 5.999], [3.363, 4.191, 9.82], [1.799, 2.455, 10.36], [3.227, 8.516, 6.471], [9.753, 9.565, 11.998], [1.058, 5.236, 11.072], [1.533, 0.286, 12.435], [3.613, 6.975, 6.143], [10.015, 3.784, 15.737], [5.821, 5.604, 10.693], [6.135, 9.835, 6.073], [9.183, 5.796, 9.786], [0.512, 7.299, 8.909], [9.73, 6.974, 11.997], [0.296, 9.447, 7.671], [5.799, 5.492, 6.448], [5.695, 8.676, 11.818], [1.266, 9.497, 10.162], [2.71, -0.966, 23.783], [6.545, 7.788, 23.304], [10.596, 5.925, 21.142], [1.342, -0.962, 25.256], [2.6, 6.069, 21.636], [10.547, 0.784, 24.883], [2.71, 6.034, 23.782], [10.547, 7.782, 24.886], [5.382, 2.816, 20.958], [3.881, 9.499, 17.77], [4.834, 0.441, 20.177], [10.108, 8.441, 20.229], [6.59, 6.037, 25.262], [3.707, 6.204, 19.731], [9.402, -0.966, 25.312], [6.804, 4.293, 21.124], [3.822, 0.784, 23.499], [1.207, 4.285, 21.08], [7.572, 0.983, 19.59], [10.081, 0.564, 20.044], [1.343, 6.037, 25.256], [9.402, 2.535, 25.31], [5.294, 7.783, 24.887], [7.959, 6.034, 23.788], [7.801, 3.958, 19.431], [1.295, 4.29, 23.299], [8.099, 8.299, 16.22], [9.07, 0.784, 23.5], [4.654, 8.082, 20.448], [9.986, 7.457, 16.839], [9.288, 2.516, 19.665], [2.71, 2.534, 23.782], [6.485, 7.6, 21.088], [9.401, 6.033, 25.313], [6.59, -0.964, 25.261], [9.071, 4.285, 23.499], [4.739, 4.906, 14.61], [6.46, 1.007, 21.216], [9.073, 7.784, 23.5], [6.591, 2.536, 25.262], [5.294, 4.284, 24.888], [2.863, 4.263, 19.776], [2.541, 2.452, 21.642], [5.295, 0.783, 24.889], [8.636, -0.866, 19.621], [7.728, 6.051, 21.683], [1.296, 7.789, 23.3], [6.544, 4.289, 23.305], [5.557, 5.708, 20.393], [1.342, 2.536, 25.254], [4.15, 2.535, 25.31], [7.403, 7.963, 19.43], [4.278, 2.612, 17.987], [11.662, 0.917, 21.211], [8.599, 9.683, 17.679], [7.959, -0.967, 23.789], [7.419, -0.928, 21.536], [7.837, 2.52, 21.684], [10.512, 2.634, 21.386], [4.15, -0.966, 25.311], [3.438, -0.996, 19.604], [1.295, 0.789, 23.297], [3.823, 7.785, 23.496], [2.317, 0.857, 19.521], [10.546, 4.284, 24.884], [7.958, 2.535, 23.788], [6.544, 0.79, 23.304], [3.768, 2.353, 19.831], [2.246, 7.718, 19.504], [4.149, 6.034, 25.309], [11.614, 7.632, 21.204], [3.822, 4.285, 23.498], [9.322, 4.406, 12.193], [2.14, 5.647, 14.531], [2.524, 9.26, 14.921], [6.085, 4.434, 17.007], [9.567, 2.069, 17.729], [0.75, 9.762, 16.723], [6.647, 4.679, 12.767], [2.117, 7.956, 12.948], [6.493, 9.478, 15.648], [2.176, -0.94, 21.578], [3.721, 0.584, 13.947], [9.281, 6.151, 18.887], [11.043, 2.738, 13.404], [6.369, 2.195, 12.253], [6.076, 0.659, 17.452], [10.73, 3.96, 19.275], [1.968, 4.006, 17.182], [4.48, 7.706, 15.888], [9.015, 8.596, 14.54], [3.17, 4.41, 12.437], [7.255, 6.515, 16.191], [9.986, 6.128, 14.775], [7.862, 0.313, 13.915], [3.93, 5.919, 17.832]]}, "run_times": ["melt and quench of 2 cells with the learned potential PET-MAD, 64 runs (168 atoms): 2,013 to 5,289 s each on 4 vCPUs (AMD EPYC, Intel Xeon).", "r²SCAN relaxation, 127 runs (168 atoms): 137 to 1,746 s each on 16 vCPUs (AMD EPYC, Intel Xeon).", "HSE06 single point, 4 runs (168 atoms): 495 to 1,125 s each on 16 vCPUs (AMD EPYC, Intel Xeon).", "r²SCAN relaxation (168 atoms): 643 s on 16 vCPUs (AMD EPYC)."]}